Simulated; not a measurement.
{"material": "amorphous La₀.₆Hf₀.₄O₁.₄₆N₀.₁₆ on 4H-SiC", "family": "amorphous insulators on GaN and silicon carbide", "design": {"channel": "4H-SiC", "host": "La", "guest": "Hf", "share": 0.4, "nitrogen": 0.1}, "what": "one periodic stack of amorphous La₀.₆Hf₀.₄O₁.₄₆N₀.₁₆ and 4H-SiC(0001), with two interfaces", "formula": "Hf14La21C120H24N7O61Si120", "method": "Quenched from the melt with the learned potential PET-MAD, and partly relaxed in r²SCAN with the channel's inner planes held. The barriers use this stack's line-up, HSE06 edges for the channel, and dielectric-dependent PBE0 edges for the vibrating glass. The channel is two mirrored halves, whose backs are capped with hydrogen and face each other across a gap.", "check_against_measurements": {"summary": "Barriers for holes were compared with 18 photoemission values from three groups, mostly of simple oxides on GaN. A change of insulator within one group's values was 0.63 eV off, against 1.03 eV for predicting no change, but among the metal oxides alone it was hardly better than predicting no change. Barriers for electrons failed the same check (1.6 eV off, no better than no change), and oxynitrides, the interface's own dipole and the other properties are unchecked.", "properties": {"barrier for holes": {"bar": "missed, with an error in a change of 0.63 eV, where 0.5 was allowed and predicting no change gives 1.03", "least_change_taken_as_resolved": "0.65 eV"}}, "failed": {"barrier for electrons": "an error in a change of 1.63 eV, against a bar of 0.50 and 1.60 for predicting no change"}}, "known_limit": "Against 12 measured cases on GaN and SiC, ten of this method's conduction edges were within about 0.8 eV, as often high as low. MgO's was about 3 eV too low, and that of an oxide of Al and Ti 1.5 eV too high. So a change in the barrier for electrons between insulators was no better than predicting none.", "caveats": ["By our own rule, a cell is partly crystallised if its cations' strongest Bragg peak is over half a perfect crystal's. Glassy ones have 0.15 to 0.4 of it, and some lie between.", "The hybrid's gaps of these glasses can miss those of real films by about 2 eV either way. Silica's is 9.9 eV against a measured 8.9 (Afanas'ev and Stesmans, 2000), and MgO's barriers on GaN are 2.3 eV for holes and 0.1 for electrons, against a measured 1.2 and 2.8 (Supardan and colleagues, 2019)."], "quench_ps": 13.8, "partly_crystallised": false, "strongest_bragg_peak_of_the_cations": 0.258, "barriers_ev": {"electrons": 0.336, "holes": 1.105}, "r2scan_gap_at_one_k_point_ev": 1.116, "largest_force_left_ev_angstrom": 0.245, "structure_from_learned_potential": {"lattice_angstrom": [[9.228, 5.328, 0.0], [-9.228, 5.328, 0.0], [0.0, 0.0, 45.728]], "sites_fractional": [["Si", 0.9968, 0.4968, 0.6007], ["Si", 0.1716, 0.8363, 0.6002], ["Si", 0.9991, 0.0003, 0.5997], ["Si", 0.1628, 0.3288, 0.6023], ["Si", 0.3286, 0.6641, 0.5986], ["Si", 0.3351, 0.1683, 0.5992], ["Si", 0.4971, 0.5027, 0.5999], ["Si", 0.669, 0.8374, 0.5991], ["Si", 0.5009, 0.9994, 0.5931], ["Si", 0.6649, 0.3305, 0.5997], ["Si", 0.8329, 0.6675, 0.6015], ["Si", 0.8312, 0.1647, 0.5994], ["C", 0.1634, 0.6659, 0.5859], ["C", 0.3334, 0.0015, 0.5844], ["C", 0.1667, 0.1659, 0.5862], ["C", 0.3292, 0.4968, 0.5861], ["C", 0.4988, 0.8303, 0.5845], ["C", 0.5006, 0.3363, 0.586], ["C", 0.667, 0.6675, 0.5862], ["C", 0.8342, 0.0007, 0.5849], ["C", 0.6676, 0.168, 0.5841], ["C", 0.8313, 0.4999, 0.5868], ["C", 0.0008, 0.8329, 0.5868], ["C", 0.9994, 0.3323, 0.5863], ["Si", 0.1654, 0.6661, 0.5446], ["Si", 0.3329, 0.0001, 0.5435], ["Si", 0.1664, 0.1669, 0.5448], ["Si", 0.332, 0.4987, 0.5447], ["Si", 0.4999, 0.8326, 0.5435], ["Si", 0.5002, 0.3344, 0.5446], ["Si", 0.667, 0.6666, 0.5447], ["Si", 0.8339, 0.0003, 0.5442], ["Si", 0.6672, 0.1673, 0.5434], ["Si", 0.833, 0.5003, 0.545], ["Si", 0.9998, 0.8329, 0.5449], ["Si", 0.0004, 0.3333, 0.545], ["C", 0.1667, 0.5, 0.5306], ["C", 0.3333, 0.8333, 0.5306], ["C", 0.1667, 1.0, 0.5306], ["C", 0.3333, 0.3333, 0.5306], ["C", 0.5, 0.6667, 0.5306], ["C", 0.5, 0.1667, 0.5306], ["C", 0.6667, 0.5, 0.5306], ["C", 0.8333, 0.8333, 0.5306], ["C", 0.6667, 1.0, 0.5306], ["C", 0.8333, 0.3333, 0.5306], ["C", 0.0, 0.6667, 0.5306], ["C", 0.0, 0.1667, 0.5306], ["Si", 0.1667, 0.5, 0.4892], ["Si", 0.3333, 0.8333, 0.4892], ["Si", 0.1667, 1.0, 0.4892], ["Si", 0.3333, 0.3333, 0.4892], ["Si", 0.5, 0.6667, 0.4892], ["Si", 0.5, 0.1667, 0.4892], ["Si", 0.6667, 0.5, 0.4892], ["Si", 0.8333, 0.8333, 0.4892], ["Si", 0.6667, 1.0, 0.4892], ["Si", 0.8333, 0.3333, 0.4892], ["Si", 0.0, 0.6667, 0.4892], ["Si", 0.0, 0.1667, 0.4892], ["C", 0.1667, 0.6667, 0.4754], ["C", 0.3333, 0.0, 0.4754], ["C", 0.1667, 0.1667, 0.4754], ["C", 0.3333, 0.5, 0.4754], ["C", 0.5, 0.8333, 0.4754], ["C", 0.5, 0.3333, 0.4754], ["C", 0.6667, 0.6667, 0.4754], ["C", 0.8333, 0.0, 0.4754], ["C", 0.6667, 0.1667, 0.4754], ["C", 0.8333, 0.5, 0.4754], ["C", 0.0, 0.8333, 0.4754], ["C", 0.0, 0.3333, 0.4754], ["Si", 0.1667, 0.6667, 0.4341], ["Si", 0.3333, 0.0, 0.4341], ["Si", 0.1667, 0.1667, 0.4341], ["Si", 0.3333, 0.5, 0.4341], ["Si", 0.5, 0.8333, 0.4341], ["Si", 0.5, 0.3333, 0.4341], ["Si", 0.6667, 0.6667, 0.4341], ["Si", 0.8333, 0.0, 0.4341], ["Si", 0.6667, 0.1667, 0.4341], ["Si", 0.8333, 0.5, 0.4341], ["Si", 0.0, 0.8333, 0.4341], ["Si", 0.0, 0.3333, 0.4341], ["C", 1.0, 0.5, 0.4205], ["C", 0.1667, 0.8333, 0.4205], ["C", 0.0, 0.0, 0.4205], ["C", 0.1667, 0.3333, 0.4205], ["C", 0.3333, 0.6667, 0.4205], ["C", 0.3333, 0.1667, 0.4205], ["C", 0.5, 0.5, 0.4205], ["C", 0.6667, 0.8333, 0.4205], ["C", 0.5, 1.0, 0.4205], ["C", 0.6667, 0.3333, 0.4205], ["C", 0.8333, 0.6667, 0.4205], ["C", 0.8333, 0.1667, 0.4205], ["Si", 1.0, 0.5, 0.379], ["Si", 0.1667, 0.8333, 0.379], ["Si", 0.0, 0.0, 0.379], ["Si", 0.1667, 0.3333, 0.379], ["Si", 0.3333, 0.6667, 0.379], ["Si", 0.3333, 0.1667, 0.379], ["Si", 0.5, 0.5, 0.379], ["Si", 0.6667, 0.8333, 0.379], ["Si", 0.5, 1.0, 0.379], ["Si", 0.6667, 0.3333, 0.379], ["Si", 0.8333, 0.6667, 0.379], ["Si", 0.8333, 0.1667, 0.379], ["C", 0.1667, 0.6667, 0.3653], ["C", 0.3333, 0.0, 0.3653], ["C", 0.1667, 0.1667, 0.3653], ["C", 0.3333, 0.5, 0.3653], ["C", 0.5, 0.8333, 0.3653], ["C", 0.5, 0.3333, 0.3653], ["C", 0.6667, 0.6667, 0.3653], ["C", 0.8333, 0.0, 0.3653], ["C", 0.6667, 0.1667, 0.3653], ["C", 0.8333, 0.5, 0.3653], ["C", 0.0, 0.8333, 0.3653], ["C", 0.0, 0.3333, 0.3653], ["H", 0.1667, 0.6667, 0.3419], ["H", 0.3333, 0.0, 0.3419], ["H", 0.1667, 0.1667, 0.3419], ["H", 0.3333, 0.5, 0.3419], ["H", 0.5, 0.8333, 0.3419], ["H", 0.5, 0.3333, 0.3419], ["H", 0.6667, 0.6667, 0.3419], ["H", 0.8333, 0.0, 0.3419], ["H", 0.6667, 0.1667, 0.3419], ["H", 0.8333, 0.5, 0.3419], ["H", 0.0, 0.8333, 0.3419], ["H", 0.0, 0.3333, 0.3419], ["Si", 0.0006, 0.5016, 0.003], ["Si", 0.168, 0.8374, 0.0024], ["Si", 0.0007, 0.0009, 0.9997], ["Si", 0.1717, 0.3405, 0.9984], ["Si", 0.3346, 0.6745, 0.0004], ["Si", 0.3319, 0.1671, 0.9995], ["Si", 0.5051, 0.5107, 0.9954], ["Si", 0.6692, 0.8352, 0.9998], ["Si", 0.4987, 0.0054, 0.9985], ["Si", 0.6664, 0.3379, 0.0008], ["Si", 0.838, 0.669, 0.0014], ["Si", 0.8359, 0.1684, 0.9969], ["C", 0.1667, 0.6696, 0.0148], ["C", 0.3341, 0.0035, 0.0145], ["C", 0.1672, 0.1706, 0.0129], ["C", 0.3378, 0.5064, 0.0122], ["C", 0.5034, 0.8393, 0.0131], ["C", 0.4986, 0.3385, 0.0119], ["C", 0.6696, 0.669, 0.0131], ["C", 0.8343, 0.0032, 0.0128], ["C", 0.6691, 0.1701, 0.0125], ["C", 0.8336, 0.5018, 0.015], ["C", 0.0011, 0.836, 0.0146], ["C", 0.0017, 0.3337, 0.013], ["Si", 0.167, 0.6671, 0.0558], ["Si", 0.3339, 0.001, 0.0553], ["Si", 0.1668, 0.1676, 0.0545], ["Si", 0.3347, 0.5008, 0.0542], ["Si", 0.501, 0.8347, 0.0547], ["Si", 0.4992, 0.3346, 0.0542], ["Si", 0.6664, 0.6665, 0.0547], ["Si", 0.8333, 0.001, 0.0545], ["Si", 0.6673, 0.1669, 0.0544], ["Si", 0.833, 0.5001, 0.0558], ["Si", 1.0, 0.834, 0.0556], ["Si", 0.0001, 0.3324, 0.0548], ["C", 0.1667, 0.5, 0.0687], ["C", 0.3333, 0.8333, 0.0687], ["C", 0.1667, 1.0, 0.0687], ["C", 0.3333, 0.3333, 0.0687], ["C", 0.5, 0.6667, 0.0687], ["C", 0.5, 0.1667, 0.0687], ["C", 0.6667, 0.5, 0.0687], ["C", 0.8333, 0.8333, 0.0687], ["C", 0.6667, 1.0, 0.0687], ["C", 0.8333, 0.3333, 0.0687], ["C", 0.0, 0.6667, 0.0687], ["C", 0.0, 0.1667, 0.0687], ["Si", 0.1667, 0.5, 0.1101], ["Si", 0.3333, 0.8333, 0.1101], ["Si", 0.1667, 1.0, 0.1101], ["Si", 0.3333, 0.3333, 0.1101], ["Si", 0.5, 0.6667, 0.1101], ["Si", 0.5, 0.1667, 0.1101], ["Si", 0.6667, 0.5, 0.1101], ["Si", 0.8333, 0.8333, 0.1101], ["Si", 0.6667, 1.0, 0.1101], ["Si", 0.8333, 0.3333, 0.1101], ["Si", 0.0, 0.6667, 0.1101], ["Si", 0.0, 0.1667, 0.1101], ["C", 0.1667, 0.6667, 0.1239], ["C", 0.3333, 0.0, 0.1239], ["C", 0.1667, 0.1667, 0.1239], ["C", 0.3333, 0.5, 0.1239], ["C", 0.5, 0.8333, 0.1239], ["C", 0.5, 0.3333, 0.1239], ["C", 0.6667, 0.6667, 0.1239], ["C", 0.8333, 0.0, 0.1239], ["C", 0.6667, 0.1667, 0.1239], ["C", 0.8333, 0.5, 0.1239], ["C", 0.0, 0.8333, 0.1239], ["C", 0.0, 0.3333, 0.1239], ["Si", 0.1667, 0.6667, 0.1652], ["Si", 0.3333, 0.0, 0.1652], ["Si", 0.1667, 0.1667, 0.1652], ["Si", 0.3333, 0.5, 0.1652], ["Si", 0.5, 0.8333, 0.1652], ["Si", 0.5, 0.3333, 0.1652], ["Si", 0.6667, 0.6667, 0.1652], ["Si", 0.8333, 0.0, 0.1652], ["Si", 0.6667, 0.1667, 0.1652], ["Si", 0.8333, 0.5, 0.1652], ["Si", 0.0, 0.8333, 0.1652], ["Si", 0.0, 0.3333, 0.1652], ["C", 1.0, 0.5, 0.1788], ["C", 0.1667, 0.8333, 0.1788], ["C", 0.0, 0.0, 0.1788], ["C", 0.1667, 0.3333, 0.1788], ["C", 0.3333, 0.6667, 0.1788], ["C", 0.3333, 0.1667, 0.1788], ["C", 0.5, 0.5, 0.1788], ["C", 0.6667, 0.8333, 0.1788], ["C", 0.5, 1.0, 0.1788], ["C", 0.6667, 0.3333, 0.1788], ["C", 0.8333, 0.6667, 0.1788], ["C", 0.8333, 0.1667, 0.1788], ["Si", 1.0, 0.5, 0.2202], ["Si", 0.1667, 0.8333, 0.2202], ["Si", 0.0, 0.0, 0.2202], ["Si", 0.1667, 0.3333, 0.2202], ["Si", 0.3333, 0.6667, 0.2202], ["Si", 0.3333, 0.1667, 0.2202], ["Si", 0.5, 0.5, 0.2202], ["Si", 0.6667, 0.8333, 0.2202], ["Si", 0.5, 1.0, 0.2202], ["Si", 0.6667, 0.3333, 0.2202], ["Si", 0.8333, 0.6667, 0.2202], ["Si", 0.8333, 0.1667, 0.2202], ["C", 0.1667, 0.6667, 0.234], ["C", 0.3333, 0.0, 0.234], ["C", 0.1667, 0.1667, 0.234], ["C", 0.3333, 0.5, 0.234], ["C", 0.5, 0.8333, 0.234], ["C", 0.5, 0.3333, 0.234], ["C", 0.6667, 0.6667, 0.234], ["C", 0.8333, 0.0, 0.234], ["C", 0.6667, 0.1667, 0.234], ["C", 0.8333, 0.5, 0.234], ["C", 0.0, 0.8333, 0.234], ["C", 0.0, 0.3333, 0.234], ["H", 0.1667, 0.6667, 0.2574], ["H", 0.3333, 0.0, 0.2574], ["H", 0.1667, 0.1667, 0.2574], ["H", 0.3333, 0.5, 0.2574], ["H", 0.5, 0.8333, 0.2574], ["H", 0.5, 0.3333, 0.2574], ["H", 0.6667, 0.6667, 0.2574], ["H", 0.8333, 0.0, 0.2574], ["H", 0.6667, 0.1667, 0.2574], ["H", 0.8333, 0.5, 0.2574], ["H", 0.0, 0.8333, 0.2574], ["H", 0.0, 0.3333, 0.2574], ["O", 0.6645, 0.1408, 0.6918], ["La", 0.0738, 0.8871, 0.8773], ["Hf", 0.7131, 0.885, 0.8701], ["O", 0.9909, 0.5025, 0.9666], ["O", 0.0809, 0.5284, 0.6985], ["N", 0.6701, 0.8458, 0.6362], ["La", 0.4846, 0.049, 0.6583], ["O", 0.3876, 0.4853, 0.7994], ["O", 0.4394, 0.2297, 0.8556], ["La", 0.6279, 0.9714, 0.9309], ["N", 0.458, 0.8149, 0.6898], ["O", 0.8344, 0.6736, 0.6379], ["O", 0.4944, 0.5149, 0.6361], ["O", 0.2274, 0.1925, 0.8106], ["La", 0.3262, 0.5664, 0.9275], ["O", 0.3227, 0.1531, 0.9633], ["O", 0.206, 0.1355, 0.7433], ["La", 0.0405, 0.6824, 0.6692], ["La", 0.2766, 0.9565, 0.7457], ["O", 0.1714, 0.3649, 0.7612], ["Hf", 0.8388, 0.8665, 0.6663], ["O", 0.196, 0.9189, 0.8309], ["Hf", 0.8144, 0.5154, 0.885], ["O", 0.9142, 0.716, 0.9114], ["O", 0.5157, 0.7615, 0.8941], ["N", 0.9603, 0.4857, 0.9097], ["O", 0.4354, 0.1941, 0.6917], ["O", 0.2531, 0.641, 0.751], ["Hf", 0.6247, 0.9557, 0.7152], ["La", 0.6121, 0.9459, 0.7908], ["O", 0.751, 0.3583, 0.853], ["O", 0.2115, 0.0637, 0.9108], ["O", 0.9913, 0.997, 0.6356], ["O", 0.2028, 0.787, 0.9109], ["O", 0.347, 0.165, 0.6345], ["O", 0.1636, 0.8352, 0.9659], ["N", 0.4847, 0.0105, 0.9615], ["O", 0.325, 0.6875, 0.9652], ["O", 0.1545, 0.3123, 0.6376], ["O", 0.5149, 0.0486, 0.8319], ["Hf", 0.5928, 0.1669, 0.8701], ["Hf", 0.3653, 0.1074, 0.8199], ["O", 0.6759, 0.3552, 0.9647], ["La", 0.9595, 0.7229, 0.8029], ["O", 0.696, 0.8715, 0.7478], ["Hf", 0.7277, 0.7013, 0.9356], ["La", 0.2816, 0.5217, 0.7151], ["O", 0.8972, 0.9149, 0.849], ["O", 0.7839, 0.5052, 0.7068], ["O", 0.2312, 0.5453, 0.8415], ["O", 0.3636, 0.7828, 0.8024], ["La", 0.4761, 0.3318, 0.9279], ["O", 0.9553, 0.9346, 0.7872], ["La", 0.9791, 0.1286, 0.7434], ["Hf", 0.2572, 0.574, 0.7921], ["N", 0.5232, 0.5335, 0.957], ["La", 0.6113, 0.4374, 0.6702], ["O", 0.6755, 0.8282, 0.9635], ["Hf", 0.3148, 0.98, 0.936], ["Hf", 0.0048, 0.0769, 0.8195], ["O", 0.8524, 0.2612, 0.737], ["La", 0.1904, 0.147, 0.6726], ["La", 0.6249, 0.2565, 0.7354], ["Hf", 0.3332, 0.3172, 0.769], ["O", 0.9986, 0.9915, 0.9644], ["O", 0.1972, 0.8519, 0.6354], ["O", 0.1155, 0.2782, 0.7001], ["O", 0.6556, 0.3111, 0.6351], ["O", 0.8539, 0.6689, 0.9648], ["O", 0.0442, 0.516, 0.7977], ["N", 0.5277, 0.0139, 0.7471], ["La", 0.9679, 0.3682, 0.839], ["O", 0.3355, 0.6716, 0.6338], ["O", 0.9904, 0.494, 0.6363], ["La", 0.9793, 0.5147, 0.7464], ["O", 0.3013, 0.3703, 0.9031], ["O", 0.0704, 0.768, 0.7575], ["O", 0.651, 0.5499, 0.9012], ["O", 0.6742, 0.2966, 0.9079], ["La", 0.0624, 0.1545, 0.9302], ["La", 0.3251, 0.3872, 0.8511], ["N", 0.8423, 0.174, 0.9581], ["O", 0.47, 0.451, 0.7377], ["O", 0.4521, 0.0202, 0.8993], ["O", 0.9472, 0.649, 0.8541], ["O", 0.6565, 0.6838, 0.6858], ["O", 0.8816, 0.1518, 0.8052], ["O", 0.4318, 0.1856, 0.7789], ["O", 0.5854, 0.8152, 0.8359], ["O", 0.8334, 0.0093, 0.6941], ["Hf", 0.5038, 0.7047, 0.6586], ["O", 0.7242, 0.074, 0.8757], ["La", 0.7127, 0.6541, 0.7387], ["La", 0.3646, 0.7899, 0.854], ["La", 0.924, 0.2849, 0.6744], ["O", 0.8121, 0.1571, 0.634], ["O", 0.0771, 0.2338, 0.8533], ["O", 0.1786, 0.3493, 0.9623], ["Hf", 0.8246, 0.339, 0.9413], ["Hf", 0.0338, 0.6674, 0.9372], ["O", 0.806, 0.8887, 0.9101], ["O", 0.013, 0.8798, 0.6876], ["O", 0.7852, 0.5432, 0.7706]]}, "structure_after_r2scan": {"lattice_angstrom": [[9.228, 5.328, 0.0], [-9.228, 5.328, 0.0], [0.0, 0.0, 45.728]], "sites_fractional": [["Si", 0.9962, 0.496, 0.6006], ["Si", 0.1694, 0.8351, 0.6003], ["Si", 0.9992, 0.9995, 0.5995], ["Si", 0.1612, 0.3276, 0.6024], ["Si", 0.3269, 0.6631, 0.5989], ["Si", 0.3366, 0.1705, 0.5996], ["Si", 0.4968, 0.5029, 0.6004], ["Si", 0.6702, 0.8372, 0.5992], ["Si", 0.4992, 0.9982, 0.5887], ["Si", 0.6643, 0.3329, 0.5995], ["Si", 0.8324, 0.6666, 0.6014], ["Si", 0.8303, 0.1641, 0.5998], ["C", 0.163, 0.6657, 0.586], ["C", 0.333, 0.0013, 0.5849], ["C", 0.1671, 0.1654, 0.5864], ["C", 0.3286, 0.4969, 0.5865], ["C", 0.4985, 0.8302, 0.5849], ["C", 0.5002, 0.3372, 0.586], ["C", 0.6666, 0.6673, 0.5863], ["C", 0.8346, 0.0013, 0.5851], ["C", 0.6655, 0.1673, 0.5846], ["C", 0.8314, 0.4997, 0.5866], ["C", 0.0001, 0.8323, 0.5867], ["C", 0.9979, 0.3314, 0.5864], ["Si", 0.1649, 0.6655, 0.5447], ["Si", 0.3321, 0.0002, 0.5431], ["Si", 0.1667, 0.1671, 0.5449], ["Si", 0.3315, 0.4983, 0.545], ["Si", 0.4998, 0.8317, 0.543], ["Si", 0.5, 0.3351, 0.5446], ["Si", 0.6673, 0.6665, 0.5449], ["Si", 0.8344, 0.0003, 0.5443], ["Si", 0.6675, 0.1679, 0.543], ["Si", 0.8329, 0.5006, 0.545], ["Si", 0.9994, 0.8322, 0.545], ["Si", 0.0004, 0.3329, 0.5451], ["C", 0.1667, 0.5, 0.5306], ["C", 0.3333, 0.8333, 0.5306], ["C", 0.1667, 1.0, 0.5306], ["C", 0.3333, 0.3333, 0.5306], ["C", 0.5, 0.6667, 0.5306], ["C", 0.5, 0.1667, 0.5306], ["C", 0.6667, 0.5, 0.5306], ["C", 0.8333, 0.8333, 0.5306], ["C", 0.6667, 1.0, 0.5306], ["C", 0.8333, 0.3333, 0.5306], ["C", 0.0, 0.6667, 0.5306], ["C", 0.0, 0.1667, 0.5306], ["Si", 0.1667, 0.5, 0.4892], ["Si", 0.3333, 0.8333, 0.4892], ["Si", 0.1667, 1.0, 0.4892], ["Si", 0.3333, 0.3333, 0.4892], ["Si", 0.5, 0.6667, 0.4892], ["Si", 0.5, 0.1667, 0.4892], ["Si", 0.6667, 0.5, 0.4892], ["Si", 0.8333, 0.8333, 0.4892], ["Si", 0.6667, 1.0, 0.4892], ["Si", 0.8333, 0.3333, 0.4892], ["Si", 0.0, 0.6667, 0.4892], ["Si", 0.0, 0.1667, 0.4892], ["C", 0.1667, 0.6667, 0.4754], ["C", 0.3333, 0.0, 0.4754], ["C", 0.1667, 0.1667, 0.4754], ["C", 0.3333, 0.5, 0.4754], ["C", 0.5, 0.8333, 0.4754], ["C", 0.5, 0.3333, 0.4754], ["C", 0.6667, 0.6667, 0.4754], ["C", 0.8333, 0.0, 0.4754], ["C", 0.6667, 0.1667, 0.4754], ["C", 0.8333, 0.5, 0.4754], ["C", 0.0, 0.8333, 0.4754], ["C", 0.0, 0.3333, 0.4754], ["Si", 0.1667, 0.6667, 0.4341], ["Si", 0.3333, 0.0, 0.4341], ["Si", 0.1667, 0.1667, 0.4341], ["Si", 0.3333, 0.5, 0.4341], ["Si", 0.5, 0.8333, 0.4341], ["Si", 0.5, 0.3333, 0.4341], ["Si", 0.6667, 0.6667, 0.4341], ["Si", 0.8333, 0.0, 0.4341], ["Si", 0.6667, 0.1667, 0.4341], ["Si", 0.8333, 0.5, 0.4341], ["Si", 0.0, 0.8333, 0.4341], ["Si", 0.0, 0.3333, 0.4341], ["C", 1.0, 0.5, 0.4205], ["C", 0.1667, 0.8333, 0.4205], ["C", 0.0, 0.0, 0.4205], ["C", 0.1667, 0.3333, 0.4205], ["C", 0.3333, 0.6667, 0.4205], ["C", 0.3333, 0.1667, 0.4205], ["C", 0.5, 0.5, 0.4205], ["C", 0.6667, 0.8333, 0.4205], ["C", 0.5, 1.0, 0.4205], ["C", 0.6667, 0.3333, 0.4205], ["C", 0.8333, 0.6667, 0.4205], ["C", 0.8333, 0.1667, 0.4205], ["Si", 1.0, 0.5, 0.379], ["Si", 0.1667, 0.8333, 0.379], ["Si", 0.0, 0.0, 0.379], ["Si", 0.1667, 0.3333, 0.379], ["Si", 0.3333, 0.6667, 0.379], ["Si", 0.3333, 0.1667, 0.379], ["Si", 0.5, 0.5, 0.379], ["Si", 0.6667, 0.8333, 0.379], ["Si", 0.5, 1.0, 0.379], ["Si", 0.6667, 0.3333, 0.379], ["Si", 0.8333, 0.6667, 0.379], ["Si", 0.8333, 0.1667, 0.379], ["C", 0.1667, 0.6667, 0.3653], ["C", 0.3333, 0.0, 0.3653], ["C", 0.1667, 0.1667, 0.3653], ["C", 0.3333, 0.5, 0.3653], ["C", 0.5, 0.8333, 0.3653], ["C", 0.5, 0.3333, 0.3653], ["C", 0.6667, 0.6667, 0.3653], ["C", 0.8333, 0.0, 0.3653], ["C", 0.6667, 0.1667, 0.3653], ["C", 0.8333, 0.5, 0.3653], ["C", 0.0, 0.8333, 0.3653], ["C", 0.0, 0.3333, 0.3653], ["H", 0.1667, 0.6667, 0.3419], ["H", 0.3333, 0.0, 0.3419], ["H", 0.1667, 0.1667, 0.3419], ["H", 0.3333, 0.5, 0.3419], ["H", 0.5, 0.8333, 0.3419], ["H", 0.5, 0.3333, 0.3419], ["H", 0.6667, 0.6667, 0.3419], ["H", 0.8333, 0.0, 0.3419], ["H", 0.6667, 0.1667, 0.3419], ["H", 0.8333, 0.5, 0.3419], ["H", 0.0, 0.8333, 0.3419], ["H", 0.0, 0.3333, 0.3419], ["Si", 0.0001, 0.4989, 0.0033], ["Si", 0.1677, 0.8347, 0.0025], ["Si", 0.0008, 0.9986, 0.0001], ["Si", 0.171, 0.3369, 0.9985], ["Si", 0.3328, 0.6701, 0.0003], ["Si", 0.332, 0.164, 0.9996], ["Si", 0.5054, 0.507, 0.9957], ["Si", 0.6689, 0.8315, 0.9999], ["Si", 0.4998, 0.0025, 0.9988], ["Si", 0.6668, 0.3349, 0.0011], ["Si", 0.8385, 0.6668, 0.0016], ["Si", 0.836, 0.1656, 0.9973], ["C", 0.1662, 0.6671, 0.0149], ["C", 0.3342, 0.0008, 0.0145], ["C", 0.1677, 0.1683, 0.013], ["C", 0.3373, 0.5033, 0.0122], ["C", 0.5026, 0.8354, 0.013], ["C", 0.4989, 0.3354, 0.012], ["C", 0.6699, 0.6663, 0.0132], ["C", 0.8339, 0.0001, 0.013], ["C", 0.6694, 0.168, 0.0128], ["C", 0.8334, 0.4996, 0.0152], ["C", 0.0014, 0.8339, 0.0148], ["C", 0.002, 0.3318, 0.0132], ["Si", 0.1668, 0.6667, 0.0557], ["Si", 0.3337, 0.0004, 0.0553], ["Si", 0.1669, 0.1672, 0.0545], ["Si", 0.3346, 0.5003, 0.0541], ["Si", 0.5008, 0.8339, 0.0546], ["Si", 0.4992, 0.334, 0.0542], ["Si", 0.6665, 0.666, 0.0547], ["Si", 0.8331, 0.0004, 0.0545], ["Si", 0.6673, 0.1664, 0.0544], ["Si", 0.8328, 0.4998, 0.0558], ["Si", 1.0, 0.8335, 0.0556], ["Si", 0.0001, 0.332, 0.0548], ["C", 0.1667, 0.5, 0.0687], ["C", 0.3333, 0.8333, 0.0687], ["C", 0.1667, 1.0, 0.0687], ["C", 0.3333, 0.3333, 0.0687], ["C", 0.5, 0.6667, 0.0687], ["C", 0.5, 0.1667, 0.0687], ["C", 0.6667, 0.5, 0.0687], ["C", 0.8333, 0.8333, 0.0687], ["C", 0.6667, 1.0, 0.0687], ["C", 0.8333, 0.3333, 0.0687], ["C", 0.0, 0.6667, 0.0687], ["C", 0.0, 0.1667, 0.0687], ["Si", 0.1667, 0.5, 0.1101], ["Si", 0.3333, 0.8333, 0.1101], ["Si", 0.1667, 1.0, 0.1101], ["Si", 0.3333, 0.3333, 0.1101], ["Si", 0.5, 0.6667, 0.1101], ["Si", 0.5, 0.1667, 0.1101], ["Si", 0.6667, 0.5, 0.1101], ["Si", 0.8333, 0.8333, 0.1101], ["Si", 0.6667, 1.0, 0.1101], ["Si", 0.8333, 0.3333, 0.1101], ["Si", 0.0, 0.6667, 0.1101], ["Si", 0.0, 0.1667, 0.1101], ["C", 0.1667, 0.6667, 0.1239], ["C", 0.3333, 0.0, 0.1239], ["C", 0.1667, 0.1667, 0.1239], ["C", 0.3333, 0.5, 0.1239], ["C", 0.5, 0.8333, 0.1239], ["C", 0.5, 0.3333, 0.1239], ["C", 0.6667, 0.6667, 0.1239], ["C", 0.8333, 0.0, 0.1239], ["C", 0.6667, 0.1667, 0.1239], ["C", 0.8333, 0.5, 0.1239], ["C", 0.0, 0.8333, 0.1239], ["C", 0.0, 0.3333, 0.1239], ["Si", 0.1667, 0.6667, 0.1652], ["Si", 0.3333, 0.0, 0.1652], ["Si", 0.1667, 0.1667, 0.1652], ["Si", 0.3333, 0.5, 0.1652], ["Si", 0.5, 0.8333, 0.1652], ["Si", 0.5, 0.3333, 0.1652], ["Si", 0.6667, 0.6667, 0.1652], ["Si", 0.8333, 0.0, 0.1652], ["Si", 0.6667, 0.1667, 0.1652], ["Si", 0.8333, 0.5, 0.1652], ["Si", 0.0, 0.8333, 0.1652], ["Si", 0.0, 0.3333, 0.1652], ["C", 1.0, 0.5, 0.1788], ["C", 0.1667, 0.8333, 0.1788], ["C", 0.0, 0.0, 0.1788], ["C", 0.1667, 0.3333, 0.1788], ["C", 0.3333, 0.6667, 0.1788], ["C", 0.3333, 0.1667, 0.1788], ["C", 0.5, 0.5, 0.1788], ["C", 0.6667, 0.8333, 0.1788], ["C", 0.5, 1.0, 0.1788], ["C", 0.6667, 0.3333, 0.1788], ["C", 0.8333, 0.6667, 0.1788], ["C", 0.8333, 0.1667, 0.1788], ["Si", 1.0, 0.5, 0.2202], ["Si", 0.1667, 0.8333, 0.2202], ["Si", 0.0, 0.0, 0.2202], ["Si", 0.1667, 0.3333, 0.2202], ["Si", 0.3333, 0.6667, 0.2202], ["Si", 0.3333, 0.1667, 0.2202], ["Si", 0.5, 0.5, 0.2202], ["Si", 0.6667, 0.8333, 0.2202], ["Si", 0.5, 1.0, 0.2202], ["Si", 0.6667, 0.3333, 0.2202], ["Si", 0.8333, 0.6667, 0.2202], ["Si", 0.8333, 0.1667, 0.2202], ["C", 0.1667, 0.6667, 0.234], ["C", 0.3333, 0.0, 0.234], ["C", 0.1667, 0.1667, 0.234], ["C", 0.3333, 0.5, 0.234], ["C", 0.5, 0.8333, 0.234], ["C", 0.5, 0.3333, 0.234], ["C", 0.6667, 0.6667, 0.234], ["C", 0.8333, 0.0, 0.234], ["C", 0.6667, 0.1667, 0.234], ["C", 0.8333, 0.5, 0.234], ["C", 0.0, 0.8333, 0.234], ["C", 0.0, 0.3333, 0.234], ["H", 0.1667, 0.6667, 0.2574], ["H", 0.3333, 0.0, 0.2574], ["H", 0.1667, 0.1667, 0.2574], ["H", 0.3333, 0.5, 0.2574], ["H", 0.5, 0.8333, 0.2574], ["H", 0.5, 0.3333, 0.2574], ["H", 0.6667, 0.6667, 0.2574], ["H", 0.8333, 0.0, 0.2574], ["H", 0.6667, 0.1667, 0.2574], ["H", 0.8333, 0.5, 0.2574], ["H", 0.0, 0.8333, 0.2574], ["H", 0.0, 0.3333, 0.2574], ["O", 0.6785, 0.1538, 0.6922], ["La", 0.0966, 0.8752, 0.8763], ["Hf", 0.7302, 0.8799, 0.8712], ["O", 0.9884, 0.4965, 0.9671], ["O", 0.1094, 0.5284, 0.6967], ["N", 0.6705, 0.8459, 0.6363], ["La", 0.5012, 0.0553, 0.6582], ["O", 0.4049, 0.4696, 0.7997], ["O", 0.4469, 0.2151, 0.8545], ["La", 0.6335, 0.9676, 0.931], ["N", 0.4741, 0.8321, 0.6891], ["O", 0.8326, 0.67, 0.6381], ["O", 0.4965, 0.5154, 0.6367], ["O", 0.2347, 0.1719, 0.8105], ["La", 0.3344, 0.56, 0.9279], ["O", 0.3257, 0.1491, 0.9634], ["O", 0.2158, 0.1253, 0.7452], ["La", 0.0511, 0.6783, 0.6696], ["La", 0.2994, 0.959, 0.7389], ["O", 0.1953, 0.3644, 0.7608], ["Hf", 0.8406, 0.8626, 0.6656], ["O", 0.2171, 0.9016, 0.8295], ["Hf", 0.8231, 0.5079, 0.8846], ["O", 0.923, 0.7119, 0.9108], ["O", 0.5285, 0.7544, 0.8941], ["N", 0.9661, 0.4797, 0.9099], ["O", 0.3977, 0.1216, 0.694], ["O", 0.2794, 0.6361, 0.7502], ["Hf", 0.6447, 0.9664, 0.7144], ["La", 0.6355, 0.9358, 0.7898], ["O", 0.764, 0.3469, 0.8533], ["O", 0.2138, 0.0529, 0.9109], ["O", 0.9914, 0.9932, 0.6354], ["O", 0.212, 0.7787, 0.9118], ["O", 0.3534, 0.1674, 0.6348], ["O", 0.1647, 0.8318, 0.9661], ["N", 0.4887, 0.0061, 0.9618], ["O", 0.3182, 0.6779, 0.9651], ["O", 0.1483, 0.308, 0.6376], ["O", 0.5312, 0.0397, 0.8311], ["Hf", 0.602, 0.1573, 0.87], ["Hf", 0.3807, 0.0952, 0.8185], ["O", 0.6773, 0.3492, 0.9649], ["La", 0.984, 0.7135, 0.8016], ["O", 0.7216, 0.8757, 0.7454], ["Hf", 0.7327, 0.6968, 0.9355], ["La", 0.3078, 0.5133, 0.7151], ["O", 0.9209, 0.9186, 0.8519], ["O", 0.8165, 0.522, 0.7028], ["O", 0.2453, 0.535, 0.84], ["O", 0.3905, 0.7682, 0.8014], ["La", 0.4825, 0.3245, 0.9281], ["O", 0.9471, 0.9057, 0.7894], ["La", 0.9958, 0.1301, 0.7433], ["Hf", 0.2766, 0.5611, 0.7915], ["N", 0.5244, 0.5272, 0.9572], ["La", 0.6311, 0.4519, 0.67], ["O", 0.6736, 0.8205, 0.9637], ["Hf", 0.3192, 0.9725, 0.9365], ["Hf", 0.0146, 0.0646, 0.8191], ["O", 0.8758, 0.2651, 0.7366], ["La", 0.1897, 0.1248, 0.6724], ["La", 0.6523, 0.2649, 0.7388], ["Hf", 0.3547, 0.3096, 0.7683], ["O", 0.0004, 0.9891, 0.9649], ["O", 0.1942, 0.854, 0.6355], ["O", 0.1379, 0.2738, 0.7003], ["O", 0.6565, 0.3168, 0.635], ["O", 0.8557, 0.6662, 0.965], ["O", 0.0658, 0.5166, 0.7959], ["N", 0.5536, 0.0196, 0.7481], ["La", 0.9786, 0.3623, 0.8367], ["O", 0.3369, 0.6751, 0.6342], ["O", 0.9908, 0.4928, 0.6362], ["La", 0.0118, 0.5204, 0.7442], ["O", 0.3054, 0.3614, 0.9028], ["O", 0.0821, 0.7674, 0.7527], ["O", 0.659, 0.5426, 0.9018], ["O", 0.679, 0.2893, 0.9077], ["La", 0.0669, 0.146, 0.9299], ["La", 0.3307, 0.3699, 0.851], ["N", 0.8415, 0.1686, 0.9586], ["O", 0.4949, 0.4358, 0.7364], ["O", 0.458, 0.0142, 0.8993], ["O", 0.9561, 0.6374, 0.8529], ["O", 0.6563, 0.6834, 0.6861], ["O", 0.8979, 0.1434, 0.8027], ["O", 0.4563, 0.189, 0.7788], ["O", 0.6112, 0.8114, 0.8359], ["O", 0.8504, 0.0176, 0.6923], ["Hf", 0.5047, 0.708, 0.6588], ["O", 0.7317, 0.0645, 0.8768], ["La", 0.7649, 0.673, 0.7371], ["La", 0.3865, 0.7816, 0.8522], ["La", 0.9468, 0.2872, 0.6729], ["O", 0.804, 0.156, 0.6343], ["O", 0.0827, 0.2267, 0.8516], ["O", 0.178, 0.342, 0.9624], ["Hf", 0.8271, 0.3336, 0.9416], ["Hf", 0.0392, 0.6617, 0.9372], ["O", 0.814, 0.8881, 0.9121], ["O", 0.0042, 0.8652, 0.6887], ["O", 0.8044, 0.5304, 0.7679]]}, "definitions": "The barrier for holes is the channel's valence edge less the insulator's, and that for electrons is the insulator's conduction edge less the channel's. By our own rule, the glass's valence edge passes over one filled level for every 20 anions, which in oxides usually puts it 0.2 to 0.7 eV under the highest, and with nitrogen can put it further. Its conduction edge passes over up to as many empty levels that are spread over fewer than ten atoms.", "run_times": ["r²SCAN and HSE06 on the channel's crystal (8 atoms): 8 s on 16 vCPUs (Intel Xeon).", "melt, quench and vibrations of the glass with PET-MAD, 6 runs (97 atoms): 1,845 to 2,354 s each on 4 vCPUs (AMD EPYC).", "r²SCAN relaxation of the glass in the DFT code, 6 runs (97 atoms): 405 to 953 s each on 16 vCPUs (AMD EPYC, Intel Xeon).", "levels of the glass in the DFT code, once with HSE06 and twice with dielectric-dependent PBE0, 6 runs (97 atoms): 450 to 757 s each on 16 vCPUs (AMD EPYC, Intel Xeon).", "melt and quench of the insulator on the channel with PET-MAD, 10 runs (271 atoms): 576 to 1,571 s each on 16 vCPUs (AMD EPYC, Intel Xeon).", "r²SCAN relaxation of the stack in the DFT code, 10 runs (367 atoms): 285 to 672 s each on 16 vCPUs (AMD EPYC, Intel Xeon)."]}